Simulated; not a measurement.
{"fragment": "Ni(CO)4", "formula": "NiC4O4", "covered_by": "Al*, 12 in the cell, or 12.8 a nm²", "face": "NiAl(110)", "about": "Part of a network of reactions for the thermal atomic layer deposition of NiAl on itself. The slab was cut from the crystal at rev-vdW-DF2's lattice (a = 2.881 Å), and is 6.2 Å thick, with its lowest 50% of atoms held and Al and Ni outermost. In rev-vdW-DF2 it had the lowest surface energy of 8 endings of 5 low-index faces that aren't polar, each in its smallest cell, at chemical potentials midway between those of the film's equilibria with its two neighbouring solids. In rev-vdW-DF2's tests of this slab with Cl, CO and an adatom, a finer k-mesh than the energies' moved an energy of adsorption by up to 0.02 eV (1.2%), a wider cell (where the site was the same) by 0.01 eV (1.1%), and more held layers by 0.04 eV (2.9%), where the percentages are of those energies' mean size.", "method": "Plane-wave PAW DFT in our DFT code. rev-vdW-DF2 made the structures and vibrations, from starts that learned potentials proposed, and r²SCAN+rVV10, optB88-vdW and RPBE are single points on those structures. optB88-vdW is close kin to rev-vdW-DF2, so their agreement shows little. RPBE has no dispersion, so it binds large fragments too weakly, to the slab and to each other. A star marks what is adsorbed. Energies are electronic, with no zero-point energy unless they say so. PET-MAD ran with D3 dispersion. The slab is Al32Ni32, with its lowest 32 atoms held, in a cell of 0.94 nm² by 25 Å, with a dipole correction. Its k-mesh is 2×2 shifted for structures and 3×3 for energies, which are extrapolated from a Gaussian smearing of 0.2 eV. Each energy had a search for lower electronic states. rev-vdW-DF2's also tested for a magnet, and the other methods have spin only where it found one. In a bond or a structure the slab's atoms are marked (s) and the layer's (l), and z is from the slab's highest atom under the layer alone. Atoms count as bonded within 1.22 times the sum of their covalent radii plus 0.1 Å, and hollows of different stacking aren't told apart. Wavenumbers are with the slab held still, so by the reduced mass the stretch of a bond to one of its atoms is too low, by up to about half where that atom is much the lighter. The layer is held still too, so the stretch of a heavy atom's bond to one of its light atoms can be several times too low. The layer serves as the surface. Its atoms stay near their places in the lowest arrangement found in which all touch the slab, and none of the slab's moves by over about 1.8 Å. Each energy is taken against that layer alone. Whatever the equation names is added to the whole layer. Whether such a layer would form, or last at a process's temperature, isn't tested here.", "the_layer_alone_in_rev-vdW-DF2": {"copies_by_their_bonds": {"Al to 2 Al and 2 Ni": 8, "Al to 2 Al": 4}, "contacts_of_bonding_length_between_copies": {"Al–Al": 24}}, "known_errors": ["Against 9 binding energies of H, O and small molecules on Ru, Rh and Ir, derived from measurements, the mean absolute error was 0.33 eV (29% of the mean size) in rev-vdW-DF2, 0.49 (43%) in r²SCAN+rVV10, 0.33 (29%) in optB88-vdW and 0.29 (25%) in RPBE. In rev-vdW-DF2, all of them were too strong. RPBE's error is mostly that of NH₃ and two alkanes, which it binds too weakly or not at all. In rev-vdW-DF2, 7 differences between them of over 0.2 eV (0.61 on average) were 25% off, and 100% had the right sign. So rev-vdW-DF2 missed our pass mark (0.2 eV and 25%, with differences under 50% off and 85% right in sign). Trends between faces are barely tested. No measured case had a halogen, a precursor or a large ligand, or was on Mo or a compound.", "In all 26 whole reactions that were checked against tabulated enthalpies (of metal halides, carbonyls and RuO₄), all four methods put the way from the gaseous precursor to the film too far uphill, by a mean 1.6 to 1.9 eV a molecule (47% to 57% of the mean size). Their spread doesn't show this error, and how it's shared among the steps is unknown.", "That check is of clean faces. Among spectators only two values were checked, water's binding among O on Ru and CO's barrier to burning among O on Rh (with 0.44 of a layer, against the measured 0.5), and the mean absolute error was 0.18 eV (20% of the mean size) in rev-vdW-DF2, 0.33 (37%) in r²SCAN+rVV10, 0.18 (21%) in optB88-vdW and 0.27 (30%) in RPBE. These are too few for a pass.", "A lower arrangement may exist. A fragment that is no step's reactant has seldom had such a start.", "Of 161 random states and tops on covered faces, a search twice as long from another seed found one lower by over 0.1 eV for 29 (18%), by 1.12 eV at most, and only a higher one for 25. It found one for 1 of the 2 that had none.", "In 14 random cases with no spin in the narrower cells, VASP's r²SCAN+rVV10 gave the saddles' heights over their two ends within 0.008 eV of this program's on average (1.0% of their mean size), and 0.04 eV at worst."], "search": "The learned potential PET-MAD relaxed 112 starts, and then 96 changes to the lowest. The starts brought the free molecule down onto the layer, and as that could bond its centre to the surface, 72 more were docked. Another learned potential relaxed the lowest again, with more starts. DFT relaxed 5 of the proposed structures.", "reaction": "Ni(CO)4(g) → Ni(CO)4*", "its_energy_eV": {"covered": {"rev-vdW-DF2": -0.8, "r²SCAN+rVV10": -0.77, "optB88-vdW": -0.94, "RPBE": 0.61, "range": "1.55 eV, 199% of their mean size (0.17 eV without RPBE)", "signs": "differ, but only by RPBE's"}, "clean": {"rev-vdW-DF2": -1.73, "r²SCAN+rVV10": -2.12, "optB88-vdW": -1.66, "RPBE": -0.4}}, "rise_from_the_clean_face_eV": {"rev-vdW-DF2": 0.92, "r²SCAN+rVV10": 1.36, "optB88-vdW": 0.72, "RPBE": 1.01, "range": "0.64 eV, 64% of their mean size (0.64 eV without RPBE)", "signs": "agree"}, "in_rev-vdW-DF2": {"bonded": "Ni to 3 Al; C to 1 Al; C to 3 Al; O to 2 Al", "bonded_on_the_clean_face": "Ni to 2 Al and 2 Ni; C to 1 Ni (×2)", "bonds_to_the_slab_Å": {"Ni1–Al(l)": [2.48, 2.62, 2.66], "C4–Al(l)": [2.07], "C6–Al(l)": [2.03, 2.06], "C6–Al(s)": [2.23], "O7–Al(l)": [1.85, 1.9]}, "own_bonds_Å": {"Ni1–C2": 1.78, "C2–O3": 1.15, "Ni1–C4": 2.15, "C4–O5": 1.16, "Ni1–C6": 2.06, "C6–O7": 1.53, "Ni1–C8": 1.82, "C8–O9": 1.15}, "bader_charge_e": "not given, as its basins were doubtful", "work_function_eV": {"the_layer_alone": 4.4, "with_it": 4.61}, "structure_Å": "Ni1 0.00 0.00 4.20; C2 1.29 -1.00 4.92; O3 2.05 -1.66 5.48; C4 0.76 1.91 4.83; O5 1.22 2.18 5.86; C6 -1.03 0.74 2.58; O7 -2.46 1.18 2.93; C8 -1.41 -0.10 5.34; O9 -2.34 -0.22 6.01; Al(l) 1.52 -0.47 2.11; Al(l) 0.28 2.27 2.85; Al(l) -0.98 -1.30 2.33; Al(s) -0.72 0.77 0.37; Al(l) -3.49 -0.11 1.99; Al(l) -2.75 2.81 2.11"}, "doubts": ["Some of these results are doubtful; see the notes after them."], "notes_on_the_results": {"doubts": ["Ni(CO)4* moves an atom of the slab or the layer by 1.47 Å, so it doesn't simply lie on the face as that was cut.", "In rev-vdW-DF2 1 of 5 starts of Ni(CO)4* didn't stay as they were. The lowest of those moved an atom of the surface by 1.6 Å, 0.19 eV above the given state."]}, "run_times": ["a search for a fragment's layers with the learned potential PET-MAD (84 atoms): 852 s on 16 vCPUs (AMD EPYC).", "anneals by molecular dynamics, and relaxations with a learned potential, and not DFT (76 atoms): 113 s on one shared H100.", "relaxations with a learned potential, and not DFT, 2 runs (76 to 85 atoms): 1 to 18 s each on one shared H100.", "rev-vdW-DF2 relaxation of a slab in our DFT code, 10 runs (76 to 85 atoms): 21 to 625 s each on 16 vCPUs (AMD EPYC, Intel Xeon).", "rev-vdW-DF2 single point on a slab in our DFT code, with a search for lower electronic states, 5 runs (76 to 85 atoms): 26 to 220 s each on 16 vCPUs (AMD EPYC).", "a search for a fragment's poses with the learned potential PET-MAD (85 atoms): 1,058 s on 16 vCPUs (AMD EPYC).", "r²SCAN+rVV10 single point on a slab in our DFT code, with a search for lower electronic states, 2 runs (76 to 85 atoms): 98 to 118 s each on 16 vCPUs (AMD EPYC, Intel Xeon).", "optB88-vdW single point on a slab in our DFT code, with a search for lower electronic states, 2 runs (76 to 85 atoms): 43 to 53 s each on 16 vCPUs (Intel Xeon).", "RPBE single point on a slab in our DFT code, with a search for lower electronic states, 2 runs (76 to 85 atoms): 23 to 39 s each on 16 vCPUs (AMD EPYC).", "rev-vdW-DF2 force constants of an adsorbate by finite differences in our DFT code, 2 runs (85 atoms): 266 to 288 s each on 16 vCPUs (AMD EPYC)."]}